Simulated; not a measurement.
{"material": "amorphous SiO₂/largely crystalline HfO₂ with an oxide layer of 50% B and 50% Pa, at 3.6×10¹⁴ cations/cm²", "family": "thinner and thicker dipole layers between amorphous silica and largely crystalline hafnia", "design": {"dopant": "Pa", "codopant": "B", "share": 50, "cations": 4}, "added_cations_1e14_per_cm2": {"B": 1.81, "Pa": 1.81}, "method": "Learned potentials made this structure. NEP89 quenched the two films, and PET-MAD relaxed them, and then, with every mass set to 25 u, melted the middle of the stack at 5000 K, held it at 3200 K for 4.5 ps, cooled it to 1400 K in 9 ps and then to 100 K, and relaxed it. r²SCAN at 500 eV (PAW, Γ point, dipole correction) then relaxed it for up to 12 steps, towards 0.12 eV/Å. Atoms tagged 0 stayed where the potentials put them, and those tagged 2 moved as one body. The undoped stacks' and crystalline oxides' values were calculated beforehand in the DFT code, with the same PAW files. A threshold shift is the vacuum step of a blank, which is the same stack with a layer of HfO₂, less this stack's. The blank's layer has as many cations as this one. What HSE06 adds to the blank is taken from a blank with eight. No cell was tested for whether bonds still join the silica to the hafnia.", "check_against_measurements": "At this dose the method failed its check. With La, Al and Y, mean shifts from the blank were 0.165 V off, where predicting no shift gives 0.166, though the three came out in the measured order. From the stack with no layer, which wasn't the check's zero, they were 0.05 V off. The measured values were interpolated or scaled from other doses, and the other elements and quantities are unchecked at this one. No measured shift was compared for B. No measured shift was compared for Pa.", "limits": "There is no silicon channel, gate metal or fixed charge, and the layer was put at the interface by hand. The potentials have no explicit long-range electrostatics. PET-MAD's energies favour large dipoles more than r²SCAN's do, so it probably exaggerates differences between layers. The slab's free faces can set its gap. The melt's height is fixed by an assumed volume for each oxide, which the added thickness mostly repeats.", "note": "This is one small glass. Its step scatters from glass to glass by 0.6 to 1.2 V, depending on the layer, so only the mean of many is a prediction. A state's shares are as the DFT code divides it among the atoms, and another division would give other shares.", "zero_of_the_shifts": "The blank only adds HfO₂ to HfO₂, which should shift nothing, yet its vacuum step lies 0.21 ± 0.05 V from that of the stack with no layer, for an unknown cause. So the zero of these shifts is unsure by about that much, and those from the blank were mostly more negative than the measured ones.", "threshold_shift_of_all_cells_V": {"mean": -0.231, "standard_error": 0.065, "cells": 126, "mean_from_the_stack_with_no_layer": -0.014}, "r2SCAN": {"vacuum_step_hafnia_less_silica_eV": -1.399, "slab_gap_eV": 3.06, "highest_filled_state_shares": {"Si": 0.01, "O": 0.94, "Hf": 0.03, "Pa": 0.01, "B": 0.01}, "lowest_empty_state_shares": {"Si": 0.0, "O": 0.11, "Hf": 0.01, "Pa": 0.88, "B": 0.0}, "threshold_shift_V": -0.77, "largest_force_left_eV_per_angstrom": 0.184, "dopants": {"B": {"effective_coordination_number": 3.0, "oxygen_bond_angstrom": 1.361, "share_of_its_oxygens_on_Si": 0.67, "share_of_its_oxygens_on_Hf": 0.33}, "Pa": {"effective_coordination_number": 5.98, "oxygen_bond_angstrom": 2.217, "share_of_its_oxygens_on_Si": 0.0, "share_of_its_oxygens_on_Hf": 0.91}}, "Si_O_Si_bridges": 43, "oxygens_on_one_Si": 11, "O_O_bonds": 0}, "structure_from_the_learned_potentials": {"cell_angstrom": [10.5, 10.5, 28.0], "elements": "Si Si O O Si O Si O Si Si O O O O O O Si O O Si O O Si O O O O O Si O O O O Si O O Si Si O O Si O Si Si O O Si Si O O O O O O Si O O O O O O O Si O O Si O Si Si O O Si O O O O O O Hf O Hf O O O Hf O O O O O O O Hf O O Hf O O O Hf O Hf Hf Hf Hf O Hf O Hf Hf O Hf O O O O O Hf O O Hf Hf O O Hf Hf O O O O O O O O O Hf Hf O O O Hf O Hf Hf Pa O O O B O Pa O O O B O", "tags": "010100001110000111011110010011111110011000011100010101100011100111101110222111122111211111221222111121221221211221212112212121111211122211211112111111111111", "positions_angstrom": [[4.026, 0.804, 6.043], [7.121, 3.454, 12.012], [7.85, 9.579, 5.197], [5.644, 7.643, 9.597], [6.425, 9.243, 5.954], [7.815, 1.216, 8.411], [9.622, 6.257, 5.872], [5.628, 2.714, 8.69], [4.454, 8.278, 10.499], [4.104, 4.293, 11.84], [7.972, 6.275, 9.728], [0.784, 2.546, 5.352], [5.471, 4.987, 5.403], [0.204, 5.222, 5.172], [9.85, 6.064, 7.491], [4.47, 8.082, 12.153], [7.137, 2.424, 9.248], [2.536, 1.284, 9.772], [6.724, 6.075, 7.464], [6.501, 6.378, 9.041], [10.282, 4.801, 9.753], [3.45, 5.659, 12.251], [8.672, 4.827, 10.016], [9.876, 7.841, 5.525], [8.093, 5.905, 5.362], [4.449, 9.844, 10.091], [2.8, 4.302, 5.291], [1.184, 4.244, 7.365], [5.729, 8.462, 13.175], [2.84, 0.936, 13.761], [1.533, 6.518, 8.613], [3.695, 3.807, 10.3], [1.617, 6.27, 14.608], [4.678, 3.994, 9.006], [5.62, 5.158, 9.563], [3.598, 0.368, 7.576], [8.024, 10.09, 8.32], [1.655, 7.981, 9.354], [5.361, 9.747, 14.078], [4.524, 2.376, 5.887], [1.084, 0.961, 5.655], [5.212, 10.276, 5.57], [9.383, 9.387, 5.767], [8.192, 9.388, 11.445], [7.073, 2.27, 10.869], [5.71, 4.237, 11.986], [1.238, 4.073, 5.753], [2.177, 0.593, 8.365], [4.113, 4.438, 7.544], [0.884, 0.301, 14.926], [6.049, 7.687, 5.556], [0.233, 8.206, 10.104], [2.629, 0.649, 5.174], [8.117, 9.548, 9.829], [4.066, 1.754, 13.202], [6.734, 9.429, 7.557], [9.28, 9.691, 7.372], [1.032, 0.646, 7.243], [8.072, 3.728, 8.975], [8.35, 4.416, 11.541], [1.928, 9.432, 8.712], [10.432, 10.447, 5.074], [4.257, 4.004, 5.986], [4.478, 1.299, 11.717], [9.757, 1.85, 13.518], [3.443, 0.373, 10.843], [9.195, 8.202, 11.881], [0.467, 5.274, 8.385], [1.727, 10.29, 13.353], [6.783, 8.897, 12.034], [0.292, 10.452, 12.563], [6.55, 6.152, 5.87], [5.412, 9.791, 22.114], [7.878, 8.372, 20.772], [2.862, 9.915, 22.228], [7.816, 9.924, 18.579], [5.005, 1.89, 14.567], [0.227, 1.195, 20.282], [1.214, 9.936, 16.699], [10.385, 9.943, 22.271], [9.714, 1.368, 21.918], [2.967, 7.649, 10.293], [0.158, 8.236, 20.224], [7.325, 3.044, 13.547], [9.481, 4.706, 21.785], [7.688, 7.55, 16.403], [8.537, 0.302, 12.159], [0.68, 6.956, 12.029], [2.13, 8.844, 13.976], [0.133, 4.719, 20.094], [2.974, 6.572, 22.155], [7.902, 4.52, 20.601], [3.791, 4.734, 18.436], [0.477, 3.031, 22.064], [8.347, 6.398, 22.246], [6.634, 9.976, 20.545], [5.275, 8.27, 19.935], [10.235, 8.684, 16.87], [5.227, 4.997, 20.065], [6.73, 3.074, 15.381], [5.442, 1.316, 20.309], [0.027, 2.144, 15.299], [4.117, 8.255, 21.666], [1.807, 3.027, 20.539], [6.076, 6.461, 15.929], [2.63, 8.282, 20.252], [1.518, 9.978, 20.621], [5.217, 4.492, 15.26], [4.169, 1.068, 21.919], [8.369, 1.154, 17.58], [2.922, 4.897, 16.602], [9.539, 8.047, 21.823], [0.287, 6.458, 22.127], [2.38, 3.011, 18.611], [2.707, 4.82, 20.311], [10.043, 6.504, 18.092], [5.694, 1.759, 22.926], [3.6, 1.29, 18.429], [5.114, 8.402, 16.372], [8.564, 2.978, 22.627], [6.843, 6.347, 20.728], [4.052, 8.131, 18.076], [7.953, 0.888, 21.197], [8.22, 2.664, 18.772], [4.236, 4.956, 21.82], [3.541, 3.237, 15.634], [10.485, 4.43, 16.747], [7.375, 4.815, 16.517], [2.421, 6.432, 18.555], [3.393, 3.032, 21.989], [4.929, 6.309, 17.694], [2.026, 10.301, 18.548], [3.301, 0.998, 16.427], [5.465, 6.784, 22.102], [2.647, 1.164, 20.397], [1.6, 6.482, 20.557], [2.353, 7.144, 12.932], [8.625, 2.591, 16.06], [5.925, 4.311, 22.606], [4.745, 10.148, 18.095], [8.632, 8.078, 17.954], [7.654, 6.477, 18.881], [5.061, 10.42, 15.923], [6.754, 2.825, 21.687], [8.896, 4.628, 18.117], [1.684, 3.113, 15.102], [10.309, 0.994, 17.113], [6.022, 7.149, 14.055], [10.366, 7.793, 11.346], [6.643, 1.08, 16.394], [1.211, 6.321, 16.58], [2.483, 10.041, 11.793], [2.45, 8.275, 16.773], [4.608, 2.997, 17.525], [9.697, 0.725, 12.763], [3.552, 3.287, 13.034]]}, "structure_after_r2SCAN": {"cell_angstrom": [10.5, 10.5, 28.0], "elements": "Si Si O O Si O Si O Si Si O O O O O O Si O O Si O O Si O O O O O Si O O O O Si O O Si Si O O Si O Si Si O O Si Si O O O O O O Si O O O O O O O Si O O Si O Si Si O O Si O O O O O O Hf O Hf O O O Hf O O O O O O O Hf O O Hf O O O Hf O Hf Hf Hf Hf O Hf O Hf Hf O Hf O O O O O Hf O O Hf Hf O O Hf Hf O O O O O O O O O Hf Hf O O O Hf O Hf Hf Pa O O O B O Pa O O O B O", "tags": "010100001110000111011110010011111110011000011100010101100011100111101110222111122111211111221222111121221221211221212112212121111211122211211112111111111111", "positions_angstrom": [[4.026, 0.804, 6.043], [7.13, 3.431, 12.023], [7.85, 9.579, 5.197], [5.728, 7.655, 9.55], [6.425, 9.243, 5.954], [7.815, 1.216, 8.411], [9.622, 6.257, 5.872], [5.628, 2.714, 8.69], [4.513, 8.242, 10.421], [4.151, 4.333, 11.805], [8.002, 6.242, 9.748], [0.784, 2.546, 5.352], [5.471, 4.987, 5.403], [0.204, 5.222, 5.172], [9.85, 6.064, 7.491], [4.582, 8.016, 12.072], [7.134, 2.42, 9.25], [2.499, 1.202, 9.822], [6.724, 6.075, 7.464], [6.548, 6.357, 9.036], [10.306, 4.789, 9.761], [3.446, 5.673, 12.227], [8.698, 4.796, 10.038], [9.876, 7.841, 5.525], [8.093, 5.905, 5.362], [4.468, 9.806, 10.038], [2.8, 4.302, 5.291], [1.184, 4.244, 7.365], [5.818, 8.43, 13.11], [2.728, 1.014, 13.568], [1.552, 6.504, 8.576], [3.712, 3.805, 10.295], [1.921, 6.342, 14.516], [4.692, 3.999, 8.997], [5.618, 5.173, 9.557], [3.598, 0.368, 7.576], [8.024, 10.09, 8.32], [1.689, 7.957, 9.314], [5.308, 9.666, 14.009], [4.524, 2.376, 5.887], [1.084, 0.961, 5.655], [5.212, 10.276, 5.57], [9.383, 9.387, 5.767], [8.26, 9.44, 11.424], [7.049, 2.264, 10.868], [5.755, 4.287, 11.963], [1.238, 4.073, 5.753], [2.177, 0.593, 8.365], [4.113, 4.438, 7.544], [0.715, 0.313, 14.662], [6.049, 7.687, 5.556], [0.276, 8.166, 10.084], [2.629, 0.649, 5.174], [8.167, 9.541, 9.814], [4.07, 1.703, 13.152], [6.734, 9.429, 7.557], [9.28, 9.691, 7.372], [1.032, 0.646, 7.243], [8.085, 3.715, 8.988], [8.382, 4.373, 11.562], [1.944, 9.414, 8.686], [10.432, 10.447, 5.074], [4.257, 4.004, 5.986], [4.479, 1.214, 11.685], [9.854, 2.026, 13.273], [3.441, 0.265, 10.839], [9.276, 8.281, 11.895], [0.467, 5.274, 8.385], [1.653, 10.336, 13.242], [6.855, 8.955, 12.014], [0.394, 10.656, 12.224], [6.55, 6.152, 5.87], [5.42, 9.663, 21.958], [7.886, 8.244, 20.616], [2.871, 9.786, 22.072], [7.99, 9.769, 18.405], [4.952, 1.811, 14.539], [0.238, 1.076, 20.132], [1.372, 9.82, 16.311], [10.394, 9.814, 22.115], [9.722, 1.24, 21.762], [3.03, 7.605, 10.224], [0.148, 8.123, 20.061], [7.278, 2.951, 13.544], [9.489, 4.577, 21.629], [7.947, 7.304, 16.323], [8.577, 0.376, 12.103], [0.771, 7.07, 12.088], [2.038, 8.952, 14.075], [0.144, 4.558, 19.945], [2.982, 6.444, 21.999], [7.91, 4.392, 20.445], [3.823, 4.602, 18.275], [0.486, 2.903, 21.908], [8.355, 6.269, 22.09], [6.642, 9.848, 20.389], [5.319, 8.078, 19.805], [10.472, 8.401, 16.608], [5.243, 4.838, 19.908], [6.697, 2.968, 15.401], [5.45, 1.188, 20.153], [0.006, 2.168, 15.129], [4.125, 8.126, 21.51], [1.815, 2.899, 20.383], [6.226, 6.386, 15.848], [2.638, 8.153, 20.096], [1.527, 9.85, 20.465], [5.345, 4.58, 15.052], [4.177, 0.94, 21.762], [8.49, 1.029, 17.45], [2.941, 4.93, 16.48], [9.547, 7.919, 21.667], [0.295, 6.329, 21.971], [2.475, 2.893, 18.468], [2.716, 4.691, 20.155], [10.256, 6.371, 18.086], [5.703, 1.63, 22.77], [3.436, 1.069, 18.185], [5.336, 8.293, 16.343], [8.573, 2.849, 22.471], [6.851, 6.218, 20.572], [4.138, 7.952, 17.976], [7.961, 0.759, 21.041], [8.462, 2.536, 18.67], [4.245, 4.827, 21.664], [3.592, 3.5, 15.308], [10.41, 4.485, 16.495], [7.334, 4.635, 16.569], [2.554, 6.328, 18.433], [3.401, 2.904, 21.833], [5.037, 6.154, 17.566], [1.918, 10.18, 18.356], [3.224, 0.491, 16.249], [5.474, 6.656, 21.946], [2.655, 1.035, 20.241], [1.608, 6.354, 20.401], [2.5, 7.305, 12.853], [8.632, 2.505, 15.959], [5.933, 4.182, 22.45], [4.769, 10.032, 18.077], [8.88, 7.95, 17.846], [7.841, 6.381, 18.786], [5.134, 10.281, 15.88], [6.762, 2.697, 21.531], [8.965, 4.537, 18.006], [1.721, 3.032, 15.091], [10.372, 0.825, 16.872], [6.176, 7.145, 13.985], [10.434, 7.839, 11.354], [6.691, 0.968, 16.344], [1.252, 6.354, 16.44], [2.57, 9.803, 11.807], [2.606, 8.154, 16.647], [4.544, 2.876, 17.089], [9.777, 0.883, 12.546], [3.65, 3.29, 13.005]]}, "run_times": ["melt and quench of 2 cells with the learned potential PET-MAD, 64 runs (156 atoms): 2,902 to 4,770 s each on 4 vCPUs (AMD EPYC).", "r²SCAN relaxation, 127 runs (156 atoms): 248 to 3,036 s each on 16 vCPUs (AMD EPYC, Intel Xeon).", "HSE06 single point, 4 runs (156 atoms): 382 to 562 s each on 16 vCPUs (AMD EPYC)."]}